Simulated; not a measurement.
{"formula": "Co2NiGa3", "space_group": "P-3m1", "property": "Bader charges", "method": {"name": "r²SCAN, with Bader's analysis of the density", "program": "our DFT code", "known_error": "In our tests on over 100 crystals, our DFT code's and VASP's mean charges of an element differed by 0.01 e in the median, and by about 0.3 e at most, in perchlorates, where our DFT code's match a calculation with all the electrons."}, "notes": ["Sites are numbered by element in the order of the structure's list, and are given only where an element's atoms differ by 0.05 e or more.", "A Bader charge is not an oxidation state: in a salt it's usually smaller, and in an alloy it also counts how the atoms share the space.", "Our own script averages the atoms' charges, and gives any maximum of the density on a bond between two like atoms of a non-metal or metalloid to those atoms.", "Electrons between the atoms, as in an electride, count as an atom's unless the density has a maximum there.", "The remaining notes are on the crystal's structure and ground state.", "r²SCAN puts the magnetic metals Cr, Fe and Co too low in energy beside many of their compounds, so one that has been made can seem unstable, most of all where that element is among its competing phases.", "r²SCAN can give a metal moments that are too large, or that the real one lacks, and can choose the wrong order."], "caution": "The crystal's structure or ground state is in some doubt; see the notes after the results.", "values": {"mean_charges_e": {"Co": -0.26, "Ni": -0.41, "Ga": 0.31}, "charges_of_unlike_sites_e": {"Co1": -0.4, "Co2": -0.18, "Co3": -0.22}, "mean_basin_volumes_Å3": {"Co": 12.0, "Ni": 12.2, "Ga": 11.7}}, "structure": {"cell": {"a": 4.065, "c": 9.974}, "sites": [["Co", "1a", 0, 0, 0], ["Co", "1b", 0, 0, 0.5], ["Co", "2d", "1/3", "2/3", 0.1684], ["Ni", "2d", "1/3", "2/3", 0.6658], ["Ga", "2c", 0, 0, 0.2469], ["Ga", "2d", "1/3", "2/3", 0.416], ["Ga", "2d", "1/3", "2/3", 0.9192]], "relaxed_in": "r²SCAN", "starting_structure": "a calculated one from the Alexandria database"}, "ground_state": {"method": "r²SCAN", "program": "our DFT code", "energy_above_hull_meV_per_atom": 23, "magnetic_order": "antiferromagnetic", "kind_of_order_is_decided_in_this_method": false}, "notes_on_the_results": {"notes": ["The remaining notes are on the crystal's structure and ground state.", "The magnetic order is undecided, since the lowest states are too close to rank with confidence.", "In its magnetic order, a distortion strains the crystal by up to 0.9%, which is averaged out in the structure that is given."]}, "run_times": {"this_property": ["Our DFT code, r²SCAN single point with Bader charges (24 atoms, 288 k-points, spin-polarised): 85 s on 16 vCPUs (AMD EPYC)."]}}